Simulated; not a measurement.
{"material": "amorphous Al₂O₃ on GaN", "family": "amorphous insulators on GaN and silicon carbide", "design": {"channel": "GaN", "host": "Al", "guest": "Al", "share": 0.1, "nitrogen": 0}, "what": "one periodic stack of amorphous Al₂O₃ and GaN(0001), with two interfaces", "formula": "Al52Ga120H18N120O87", "method": "Quenched from the melt with the learned potential PET-MAD, and partly relaxed in r²SCAN with the channel's inner planes held. The barriers use this stack's line-up, HSE06 edges for the channel, and dielectric-dependent PBE0 edges for the vibrating glass. The channel is two mirrored halves, whose backs are capped with hydrogen and face each other across a gap.", "check_against_measurements": {"summary": "Barriers for holes were compared with 18 photoemission values from three groups, mostly of simple oxides on GaN. A change of insulator within one group's values was 0.63 eV off, against 1.03 eV for predicting no change, but among the metal oxides alone it was hardly better than predicting no change. Barriers for electrons failed the same check (1.6 eV off, no better than no change), and oxynitrides, the interface's own dipole and the other properties are unchecked.", "properties": {"barrier for holes": {"bar": "missed, with an error in a change of 0.63 eV, where 0.5 was allowed and predicting no change gives 1.03", "least_change_taken_as_resolved": "0.65 eV"}}, "failed": {"barrier for electrons": "an error in a change of 1.63 eV, against a bar of 0.50 and 1.60 for predicting no change"}}, "caveats": ["The hybrid's gaps of these glasses can miss those of real films by about 2 eV either way. Silica's is 9.9 eV against a measured 8.9 (Afanas'ev and Stesmans, 2000), and MgO's barriers on GaN are 2.3 eV for holes and 0.1 for electrons, against a measured 1.2 and 2.8 (Supardan and colleagues, 2019)."], "caution": "Some of these results are doubtful; see the notes after them.", "against_photoemission": "In this design's mean, the insulator's conduction edge over the channel's valence edge is 0.30 eV above the median of 3 series of measurements (whose values span 0.8 eV), and the barrier for holes is within 0.1 eV of the median of 2 series of measurements (whose values span 0.8 eV).", "quench_ps": 13.8, "barriers_ev": {"electrons": 2.272, "holes": 1.823}, "r2scan_gap_at_one_k_point_ev": 2.426, "largest_force_left_ev_angstrom": 0.086, "structure_from_learned_potential": {"lattice_angstrom": [[9.567, 5.524, 0.0], [-9.567, 5.524, 0.0], [0.0, 0.0, 45.546]], "sites_fractional": [["Ga", 0.0027, 0.5028, 0.6134], ["Ga", 0.1716, 0.833, 0.6127], ["Ga", 0.009, 0.9935, 0.6192], ["Ga", 0.1616, 0.3289, 0.617], ["Ga", 0.336, 0.6683, 0.6138], ["Ga", 0.3368, 0.1705, 0.6162], ["Ga", 0.4949, 0.5, 0.6165], ["Ga", 0.6698, 0.8336, 0.6157], ["Ga", 0.5013, 0.0108, 0.6179], ["Ga", 0.6766, 0.3337, 0.6169], ["Ga", 0.8291, 0.6645, 0.6144], ["Ga", 0.8369, 0.1629, 0.6137], ["N", 0.1709, 0.6666, 0.5998], ["N", 0.335, 0.0051, 0.6011], ["N", 0.1668, 0.1649, 0.6027], ["N", 0.3278, 0.4963, 0.6013], ["N", 0.5047, 0.8414, 0.6033], ["N", 0.5077, 0.3371, 0.6037], ["N", 0.6621, 0.664, 0.6015], ["N", 0.8412, 0.9955, 0.6031], ["N", 0.6722, 0.1676, 0.6013], ["N", 0.8353, 0.5022, 0.6008], ["N", 0.9999, 0.8281, 0.6016], ["N", 0.0014, 0.3341, 0.6016], ["Ga", 0.1672, 0.6666, 0.5578], ["Ga", 0.3345, 0.0015, 0.5587], ["Ga", 0.1663, 0.1659, 0.5597], ["Ga", 0.3322, 0.4989, 0.5588], ["Ga", 0.5011, 0.8356, 0.5596], ["Ga", 0.5016, 0.3341, 0.5598], ["Ga", 0.6656, 0.6658, 0.5588], ["Ga", 0.835, 0.9988, 0.5595], ["Ga", 0.667, 0.1669, 0.5589], ["Ga", 0.833, 0.5, 0.5585], ["Ga", 0.9997, 0.8332, 0.5589], ["Ga", 0.0009, 0.3336, 0.5587], ["N", 0.0, 0.5, 0.545], ["N", 0.1667, 0.8333, 0.545], ["N", 0.0, 0.0, 0.545], ["N", 0.1667, 0.3333, 0.545], ["N", 0.3333, 0.6667, 0.545], ["N", 0.3333, 0.1667, 0.545], ["N", 0.5, 0.5, 0.545], ["N", 0.6667, 0.8333, 0.545], ["N", 0.5, 0.0, 0.545], ["N", 0.6667, 0.3333, 0.545], ["N", 0.8333, 0.6667, 0.545], ["N", 0.8333, 0.1667, 0.545], ["Ga", 0.0, 0.5, 0.502], ["Ga", 0.1667, 0.8333, 0.502], ["Ga", 0.0, 0.0, 0.502], ["Ga", 0.1667, 0.3333, 0.502], ["Ga", 0.3333, 0.6667, 0.502], ["Ga", 0.3333, 0.1667, 0.502], ["Ga", 0.5, 0.5, 0.502], ["Ga", 0.6667, 0.8333, 0.502], ["Ga", 0.5, 0.0, 0.502], ["Ga", 0.6667, 0.3333, 0.502], ["Ga", 0.8333, 0.6667, 0.502], ["Ga", 0.8333, 0.1667, 0.502], ["N", 0.1667, 0.6667, 0.4879], ["N", 0.3333, 1.0, 0.4879], ["N", 0.1667, 0.1667, 0.4879], ["N", 0.3333, 0.5, 0.4879], ["N", 0.5, 0.8333, 0.4879], ["N", 0.5, 0.3333, 0.4879], ["N", 0.6667, 0.6667, 0.4879], ["N", 0.8333, 1.0, 0.4879], ["N", 0.6667, 0.1667, 0.4879], ["N", 0.8333, 0.5, 0.4879], ["N", 0.0, 0.8333, 0.4879], ["N", 1.0, 0.3333, 0.4879], ["Ga", 0.1667, 0.6667, 0.445], ["Ga", 0.3333, 1.0, 0.445], ["Ga", 0.1667, 0.1667, 0.445], ["Ga", 0.3333, 0.5, 0.445], ["Ga", 0.5, 0.8333, 0.445], ["Ga", 0.5, 0.3333, 0.445], ["Ga", 0.6667, 0.6667, 0.445], ["Ga", 0.8333, 1.0, 0.445], ["Ga", 0.6667, 0.1667, 0.445], ["Ga", 0.8333, 0.5, 0.445], ["Ga", 0.0, 0.8333, 0.445], ["Ga", 1.0, 0.3333, 0.445], ["N", 0.0, 0.5, 0.4309], ["N", 0.1667, 0.8333, 0.4309], ["N", 0.0, 0.0, 0.4309], ["N", 0.1667, 0.3333, 0.4309], ["N", 0.3333, 0.6667, 0.4309], ["N", 0.3333, 0.1667, 0.4309], ["N", 0.5, 0.5, 0.4309], ["N", 0.6667, 0.8333, 0.4309], ["N", 0.5, 0.0, 0.4309], ["N", 0.6667, 0.3333, 0.4309], ["N", 0.8333, 0.6667, 0.4309], ["N", 0.8333, 0.1667, 0.4309], ["Ga", 0.0, 0.5, 0.3879], ["Ga", 0.1667, 0.8333, 0.3879], ["Ga", 0.0, 0.0, 0.3879], ["Ga", 0.1667, 0.3333, 0.3879], ["Ga", 0.3333, 0.6667, 0.3879], ["Ga", 0.3333, 0.1667, 0.3879], ["Ga", 0.5, 0.5, 0.3879], ["Ga", 0.6667, 0.8333, 0.3879], ["Ga", 0.5, 0.0, 0.3879], ["Ga", 0.6667, 0.3333, 0.3879], ["Ga", 0.8333, 0.6667, 0.3879], ["Ga", 0.8333, 0.1667, 0.3879], ["N", 0.1667, 0.6667, 0.3739], ["N", 0.3333, 1.0, 0.3739], ["N", 0.1667, 0.1667, 0.3739], ["N", 0.3333, 0.5, 0.3739], ["N", 0.5, 0.8333, 0.3739], ["N", 0.5, 0.3333, 0.3739], ["N", 0.6667, 0.6667, 0.3739], ["N", 0.8333, 1.0, 0.3739], ["N", 0.6667, 0.1667, 0.3739], ["N", 0.8333, 0.5, 0.3739], ["N", 0.0, 0.8333, 0.3739], ["N", 1.0, 0.3333, 0.3739], ["H", 0.3333, 1.0, 0.3515], ["H", 0.1667, 0.1667, 0.3515], ["H", 0.3333, 0.5, 0.3515], ["H", 0.5, 0.8333, 0.3515], ["H", 0.6667, 0.6667, 0.3515], ["H", 0.6667, 0.1667, 0.3515], ["H", 0.8333, 0.5, 0.3515], ["H", 0.0, 0.8333, 0.3515], ["H", 1.0, 0.3333, 0.3515], ["Ga", 0.9939, 0.4927, 0.9974], ["Ga", 0.1679, 0.8299, 0.0021], ["Ga", 0.0074, 0.0032, 0.0012], ["Ga", 0.1676, 0.3313, 0.9983], ["Ga", 0.3301, 0.665, 0.9981], ["Ga", 0.34, 0.1703, 0.0012], ["Ga", 0.5053, 0.5012, 0.9991], ["Ga", 0.6653, 0.831, 0.0009], ["Ga", 0.5033, 0.998, 0.9997], ["Ga", 0.6651, 0.3307, 0.0018], ["Ga", 0.8332, 0.667, 0.0008], ["Ga", 0.8321, 0.1641, 0.0015], ["N", 0.1616, 0.6594, 0.0135], ["N", 0.336, 0.9995, 0.0135], ["N", 0.1714, 0.1678, 0.015], ["N", 0.3365, 0.5011, 0.0119], ["N", 0.4979, 0.8289, 0.0142], ["N", 0.5027, 0.3368, 0.0152], ["N", 0.6677, 0.6673, 0.0145], ["N", 0.8358, 0.9976, 0.0135], ["N", 0.6649, 0.164, 0.0154], ["N", 0.8321, 0.5005, 0.0139], ["N", 0.0019, 0.8326, 0.0144], ["N", 0.0009, 0.3306, 0.0137], ["Ga", 0.1657, 0.6645, 0.0566], ["Ga", 0.3343, 0.0004, 0.057], ["Ga", 0.1675, 0.1676, 0.0572], ["Ga", 0.3339, 0.5003, 0.0559], ["Ga", 0.4991, 0.8323, 0.0569], ["Ga", 0.5005, 0.3343, 0.0575], ["Ga", 0.6666, 0.6664, 0.0572], ["Ga", 0.8338, 0.9998, 0.057], ["Ga", 0.6661, 0.1661, 0.0576], ["Ga", 0.8339, 0.5003, 0.0568], ["Ga", 0.0001, 0.8332, 0.0574], ["Ga", 0.0007, 0.3336, 0.0565], ["N", 0.0, 0.5, 0.0711], ["N", 0.1667, 0.8333, 0.0711], ["N", 0.0, 0.0, 0.0711], ["N", 0.1667, 0.3333, 0.0711], ["N", 0.3333, 0.6667, 0.0711], ["N", 0.3333, 0.1667, 0.0711], ["N", 0.5, 0.5, 0.0711], ["N", 0.6667, 0.8333, 0.0711], ["N", 0.5, 0.0, 0.0711], ["N", 0.6667, 0.3333, 0.0711], ["N", 0.8333, 0.6667, 0.0711], ["N", 0.8333, 0.1667, 0.0711], ["Ga", 0.0, 0.5, 0.114], ["Ga", 0.1667, 0.8333, 0.114], ["Ga", 0.0, 0.0, 0.114], ["Ga", 0.1667, 0.3333, 0.114], ["Ga", 0.3333, 0.6667, 0.114], ["Ga", 0.3333, 0.1667, 0.114], ["Ga", 0.5, 0.5, 0.114], ["Ga", 0.6667, 0.8333, 0.114], ["Ga", 0.5, 0.0, 0.114], ["Ga", 0.6667, 0.3333, 0.114], ["Ga", 0.8333, 0.6667, 0.114], ["Ga", 0.8333, 0.1667, 0.114], ["N", 0.1667, 0.6667, 0.1281], ["N", 0.3333, 1.0, 0.1281], ["N", 0.1667, 0.1667, 0.1281], ["N", 0.3333, 0.5, 0.1281], ["N", 0.5, 0.8333, 0.1281], ["N", 0.5, 0.3333, 0.1281], ["N", 0.6667, 0.6667, 0.1281], ["N", 0.8333, 1.0, 0.1281], ["N", 0.6667, 0.1667, 0.1281], ["N", 0.8333, 0.5, 0.1281], ["N", 0.0, 0.8333, 0.1281], ["N", 1.0, 0.3333, 0.1281], ["Ga", 0.1667, 0.6667, 0.1711], ["Ga", 0.3333, 1.0, 0.1711], ["Ga", 0.1667, 0.1667, 0.1711], ["Ga", 0.3333, 0.5, 0.1711], ["Ga", 0.5, 0.8333, 0.1711], ["Ga", 0.5, 0.3333, 0.1711], ["Ga", 0.6667, 0.6667, 0.1711], ["Ga", 0.8333, 1.0, 0.1711], ["Ga", 0.6667, 0.1667, 0.1711], ["Ga", 0.8333, 0.5, 0.1711], ["Ga", 0.0, 0.8333, 0.1711], ["Ga", 1.0, 0.3333, 0.1711], ["N", 0.0, 0.5, 0.1851], ["N", 0.1667, 0.8333, 0.1851], ["N", 0.0, 0.0, 0.1851], ["N", 0.1667, 0.3333, 0.1851], ["N", 0.3333, 0.6667, 0.1851], ["N", 0.3333, 0.1667, 0.1851], ["N", 0.5, 0.5, 0.1851], ["N", 0.6667, 0.8333, 0.1851], ["N", 0.5, 0.0, 0.1851], ["N", 0.6667, 0.3333, 0.1851], ["N", 0.8333, 0.6667, 0.1851], ["N", 0.8333, 0.1667, 0.1851], ["Ga", 0.0, 0.5, 0.2281], ["Ga", 0.1667, 0.8333, 0.2281], ["Ga", 0.0, 0.0, 0.2281], ["Ga", 0.1667, 0.3333, 0.2281], ["Ga", 0.3333, 0.6667, 0.2281], ["Ga", 0.3333, 0.1667, 0.2281], ["Ga", 0.5, 0.5, 0.2281], ["Ga", 0.6667, 0.8333, 0.2281], ["Ga", 0.5, 0.0, 0.2281], ["Ga", 0.6667, 0.3333, 0.2281], ["Ga", 0.8333, 0.6667, 0.2281], ["Ga", 0.8333, 0.1667, 0.2281], ["N", 0.1667, 0.6667, 0.2421], ["N", 0.3333, 1.0, 0.2421], ["N", 0.1667, 0.1667, 0.2421], ["N", 0.3333, 0.5, 0.2421], ["N", 0.5, 0.8333, 0.2421], ["N", 0.5, 0.3333, 0.2421], ["N", 0.6667, 0.6667, 0.2421], ["N", 0.8333, 1.0, 0.2421], ["N", 0.6667, 0.1667, 0.2421], ["N", 0.8333, 0.5, 0.2421], ["N", 0.0, 0.8333, 0.2421], ["N", 1.0, 0.3333, 0.2421], ["H", 0.3333, 1.0, 0.2645], ["H", 0.1667, 0.1667, 0.2645], ["H", 0.3333, 0.5, 0.2645], ["H", 0.5, 0.8333, 0.2645], ["H", 0.6667, 0.6667, 0.2645], ["H", 0.6667, 0.1667, 0.2645], ["H", 0.8333, 0.5, 0.2645], ["H", 0.0, 0.8333, 0.2645], ["H", 1.0, 0.3333, 0.2645], ["O", 0.942, 0.4469, 0.9595], ["Al", 0.4341, 0.1105, 0.8344], ["Al", 0.2973, 0.7999, 0.79], ["Al", 0.9832, 0.185, 0.6818], ["O", 0.9621, 0.4781, 0.8706], ["Al", 0.1763, 0.2576, 0.7353], ["Al", 0.013, 0.0531, 0.7888], ["O", 0.1331, 0.7106, 0.807], ["O", 0.344, 0.204, 0.8168], ["Al", 0.7928, 0.2549, 0.6752], ["Al", 0.4338, 0.1398, 0.6797], ["Al", 0.6538, 0.002, 0.7135], ["O", 0.1872, 0.9539, 0.8616], ["Al", 0.1202, 0.891, 0.6778], ["O", 0.7143, 0.7333, 0.9047], ["Al", 0.4876, 0.6939, 0.6732], ["Al", 0.3437, 0.6041, 0.8319], ["O", 0.5747, 0.6352, 0.6998], ["O", 0.7762, 0.1408, 0.9622], ["O", 0.9877, 0.7191, 0.8459], ["O", 0.3251, 0.7766, 0.9081], ["O", 0.5095, 0.2766, 0.7047], ["O", 0.3224, 0.9589, 0.8094], ["O", 0.0197, 0.54, 0.6535], ["O", 0.3999, 0.0842, 0.7603], ["O", 0.8471, 0.7168, 0.9602], ["Al", 0.3413, 0.4297, 0.8936], ["Al", 0.1758, 0.6721, 0.6703], ["O", 0.7108, 0.307, 0.7586], ["O", 0.1161, 0.3661, 0.7457], ["Al", 0.2002, 0.1806, 0.9461], ["Al", 0.2803, 0.084, 0.8905], ["O", 0.9557, 0.3277, 0.6964], ["O", 0.4692, 0.9815, 0.8553], ["O", 0.8001, 0.6409, 0.6557], ["O", 0.6559, 0.7936, 0.6561], ["O", 0.5088, 0.5006, 0.8689], ["Al", 0.6717, 0.9791, 0.9422], ["Al", 0.9183, 0.9676, 0.7218], ["O", 0.6671, 0.4189, 0.9105], ["O", 0.997, 0.8499, 0.91], ["O", 0.7544, 0.3674, 0.6552], ["O", 0.2078, 0.6121, 0.7048], ["O", 0.5167, 0.0859, 0.6542], ["O", 0.1452, 0.2931, 0.6585], ["O", 0.1552, 0.1195, 0.9089], ["Al", 0.3233, 0.86, 0.9428], ["O", 0.1879, 0.4587, 0.9046], ["O", 0.8823, 0.455, 0.8085], ["O", 0.8604, 0.7934, 0.7097], ["O", 0.0292, 0.7079, 0.6913], ["O", 0.8513, 0.1615, 0.654], ["Al", 0.9689, 0.0029, 0.9045], ["O", 0.1706, 0.5429, 0.8432], ["O", 0.6605, 0.8248, 0.9592], ["O", 0.3501, 0.0072, 0.9145], ["O", 0.4051, 0.3276, 0.9117], ["Al", 0.701, 0.3854, 0.8203], ["Al", 0.1371, 0.861, 0.8241], ["O", 0.5653, 0.5182, 0.9589], ["O", 0.7946, 0.2676, 0.9087], ["O", 0.4396, 0.5011, 0.6556], ["O", 0.4275, 0.1929, 0.8685], ["O", 0.3213, 0.3665, 0.7106], ["O", 0.4984, 0.8336, 0.7022], ["O", 0.0677, 0.1291, 0.7089], ["Al", 0.4503, 0.6049, 0.78], ["O", 0.6088, 0.9947, 0.9071], ["O", 0.5871, 0.2045, 0.8107], ["O", 0.3799, 0.7069, 0.7994], ["O", 0.0012, 0.5481, 0.7445], ["Al", 0.7901, 0.1166, 0.891], ["Al", 0.2757, 0.0933, 0.7859], ["Al", 0.72, 0.9336, 0.7806], ["Al", 0.6872, 0.6079, 0.7785], ["O", 0.2872, 0.9939, 0.6982], ["O", 0.6701, 0.513, 0.809], ["Al", 0.3557, 0.7274, 0.7261], ["Al", 0.0891, 0.4029, 0.8713], ["Al", 0.3166, 0.3382, 0.6719], ["O", 0.4422, 0.6047, 0.9108], ["O", 0.3009, 0.6799, 0.9584], ["O", 0.649, 0.0163, 0.7521], ["O", 0.6725, 0.1687, 0.7038], ["Al", 0.9212, 0.0835, 0.8427], ["O", 0.3938, 0.6132, 0.7439], ["O", 0.3425, 0.2033, 0.657], ["O", 0.5984, 0.9746, 0.802], ["O", 0.687, 0.3753, 0.8583], ["O", 0.0558, 0.0094, 0.9607], ["O", 0.8442, 0.0356, 0.9186], ["O", 0.335, 0.6785, 0.655], ["Al", 0.6848, 0.6888, 0.9418], ["O", 0.203, 0.8309, 0.6524], ["O", 0.8867, 0.9832, 0.7585], ["Al", 0.57, 0.6716, 0.882], ["Al", 0.5808, 0.9248, 0.8392], ["O", 0.0913, 0.8677, 0.7385], ["Al", 0.5449, 0.3698, 0.8801], ["O", 0.099, 0.9585, 0.7994], ["Al", 0.4432, 0.9443, 0.8928], ["O", 0.8341, 0.6227, 0.7607], ["O", 0.0297, 0.9605, 0.6585], ["Al", 0.0648, 0.4569, 0.7236], ["O", 0.1834, 0.1612, 0.7652], ["Al", 0.7985, 0.4044, 0.888], ["Al", 0.0067, 0.8417, 0.8716], ["O", 0.0799, 0.187, 0.8183], ["Al", 0.666, 0.3192, 0.7208], ["O", 0.7975, 0.4865, 0.7075], ["Al", 0.7397, 0.7251, 0.6806], ["O", 0.494, 0.9583, 0.9597], ["Al", 0.0171, 0.8399, 0.9476], ["O", 0.9485, 0.9639, 0.8663], ["O", 0.1637, 0.8303, 0.96], ["O", 0.3131, 0.8218, 0.7509], ["Al", 0.4658, 0.5157, 0.7261], ["O", 0.1706, 0.3086, 0.9592], ["O", 0.5015, 0.7386, 0.8528], ["Al", 0.9523, 0.6938, 0.7289], ["O", 0.2403, 0.3602, 0.861], ["Al", 0.2981, 0.6165, 0.9227], ["Al", 0.5907, 0.1178, 0.7764], ["Al", 0.2611, 0.3046, 0.8253], ["Al", 0.5306, 0.353, 0.9414], ["Al", 0.873, 0.5437, 0.6724], ["O", 0.9581, 0.2216, 0.8703], ["O", 0.363, 0.2097, 0.961], ["O", 0.6371, 0.7418, 0.7819], ["Al", 0.7956, 0.2992, 0.947], ["O", 0.8113, 0.016, 0.7011], ["O", 0.6453, 0.3049, 0.9612], ["O", 0.5259, 0.4997, 0.7599], ["O", 0.8489, 0.9881, 0.8096], ["Al", 0.2717, 0.9508, 0.7361], ["Al", 0.0219, 0.5749, 0.8346], ["O", 0.3594, 0.4787, 0.8096], ["O", 0.7397, 0.0229, 0.8569], ["Al", 0.8632, 0.4785, 0.7698]]}, "structure_after_r2scan": {"lattice_angstrom": [[9.567, 5.524, 0.0], [-9.567, 5.524, 0.0], [0.0, 0.0, 45.546]], "sites_fractional": [["Ga", 0.0002, 0.5014, 0.6139], ["Ga", 0.1693, 0.8315, 0.6131], ["Ga", 0.0066, 0.9921, 0.6194], ["Ga", 0.1596, 0.3271, 0.6172], ["Ga", 0.3333, 0.6661, 0.6144], ["Ga", 0.3343, 0.1686, 0.6163], ["Ga", 0.4928, 0.4983, 0.6168], ["Ga", 0.6675, 0.8321, 0.6162], ["Ga", 0.498, 0.0081, 0.6181], ["Ga", 0.6745, 0.3326, 0.6168], ["Ga", 0.827, 0.6631, 0.6149], ["Ga", 0.8342, 0.1617, 0.6143], ["N", 0.1688, 0.6653, 0.6001], ["N", 0.3325, 0.0033, 0.6012], ["N", 0.1647, 0.1635, 0.6027], ["N", 0.3259, 0.4949, 0.6015], ["N", 0.5022, 0.8391, 0.6035], ["N", 0.5055, 0.3357, 0.6037], ["N", 0.6605, 0.6628, 0.6017], ["N", 0.8388, 0.9947, 0.6033], ["N", 0.6694, 0.1657, 0.6016], ["N", 0.8337, 0.5015, 0.6008], ["N", 0.9978, 0.8268, 0.6018], ["N", 0.9993, 0.3328, 0.6019], ["Ga", 0.1671, 0.6665, 0.5581], ["Ga", 0.3341, 0.0013, 0.5589], ["Ga", 0.1661, 0.1659, 0.5597], ["Ga", 0.3319, 0.4988, 0.559], ["Ga", 0.5008, 0.8353, 0.5598], ["Ga", 0.5013, 0.3341, 0.5599], ["Ga", 0.6654, 0.6657, 0.559], ["Ga", 0.8348, 0.9987, 0.5597], ["Ga", 0.6667, 0.1666, 0.5592], ["Ga", 0.833, 0.5002, 0.5586], ["Ga", 0.9994, 0.8329, 0.5591], ["Ga", 0.0008, 0.3336, 0.559], ["N", 0.0, 0.5, 0.545], ["N", 0.1667, 0.8333, 0.545], ["N", 0.0, 0.0, 0.545], ["N", 0.1667, 0.3333, 0.545], ["N", 0.3333, 0.6667, 0.545], ["N", 0.3333, 0.1667, 0.545], ["N", 0.5, 0.5, 0.545], ["N", 0.6667, 0.8333, 0.545], ["N", 0.5, 0.0, 0.545], ["N", 0.6667, 0.3333, 0.545], ["N", 0.8333, 0.6667, 0.545], ["N", 0.8333, 0.1667, 0.545], ["Ga", 0.0, 0.5, 0.502], ["Ga", 0.1667, 0.8333, 0.502], ["Ga", 0.0, 0.0, 0.502], ["Ga", 0.1667, 0.3333, 0.502], ["Ga", 0.3333, 0.6667, 0.502], ["Ga", 0.3333, 0.1667, 0.502], ["Ga", 0.5, 0.5, 0.502], ["Ga", 0.6667, 0.8333, 0.502], ["Ga", 0.5, 0.0, 0.502], ["Ga", 0.6667, 0.3333, 0.502], ["Ga", 0.8333, 0.6667, 0.502], ["Ga", 0.8333, 0.1667, 0.502], ["N", 0.1667, 0.6667, 0.4879], ["N", 0.3333, 1.0, 0.4879], ["N", 0.1667, 0.1667, 0.4879], ["N", 0.3333, 0.5, 0.4879], ["N", 0.5, 0.8333, 0.4879], ["N", 0.5, 0.3333, 0.4879], ["N", 0.6667, 0.6667, 0.4879], ["N", 0.8333, 1.0, 0.4879], ["N", 0.6667, 0.1667, 0.4879], ["N", 0.8333, 0.5, 0.4879], ["N", 0.0, 0.8333, 0.4879], ["N", 1.0, 0.3333, 0.4879], ["Ga", 0.1667, 0.6667, 0.445], ["Ga", 0.3333, 1.0, 0.445], ["Ga", 0.1667, 0.1667, 0.445], ["Ga", 0.3333, 0.5, 0.445], ["Ga", 0.5, 0.8333, 0.445], ["Ga", 0.5, 0.3333, 0.445], ["Ga", 0.6667, 0.6667, 0.445], ["Ga", 0.8333, 1.0, 0.445], ["Ga", 0.6667, 0.1667, 0.445], ["Ga", 0.8333, 0.5, 0.445], ["Ga", 0.0, 0.8333, 0.445], ["Ga", 1.0, 0.3333, 0.445], ["N", 0.0, 0.5, 0.4309], ["N", 0.1667, 0.8333, 0.4309], ["N", 0.0, 0.0, 0.4309], ["N", 0.1667, 0.3333, 0.4309], ["N", 0.3333, 0.6667, 0.4309], ["N", 0.3333, 0.1667, 0.4309], ["N", 0.5, 0.5, 0.4309], ["N", 0.6667, 0.8333, 0.4309], ["N", 0.5, 0.0, 0.4309], ["N", 0.6667, 0.3333, 0.4309], ["N", 0.8333, 0.6667, 0.4309], ["N", 0.8333, 0.1667, 0.4309], ["Ga", 0.0, 0.5, 0.3879], ["Ga", 0.1667, 0.8333, 0.3879], ["Ga", 0.0, 0.0, 0.3879], ["Ga", 0.1667, 0.3333, 0.3879], ["Ga", 0.3333, 0.6667, 0.3879], ["Ga", 0.3333, 0.1667, 0.3879], ["Ga", 0.5, 0.5, 0.3879], ["Ga", 0.6667, 0.8333, 0.3879], ["Ga", 0.5, 0.0, 0.3879], ["Ga", 0.6667, 0.3333, 0.3879], ["Ga", 0.8333, 0.6667, 0.3879], ["Ga", 0.8333, 0.1667, 0.3879], ["N", 0.1667, 0.6667, 0.3739], ["N", 0.3333, 1.0, 0.3739], ["N", 0.1667, 0.1667, 0.3739], ["N", 0.3333, 0.5, 0.3739], ["N", 0.5, 0.8333, 0.3739], ["N", 0.5, 0.3333, 0.3739], ["N", 0.6667, 0.6667, 0.3739], ["N", 0.8333, 1.0, 0.3739], ["N", 0.6667, 0.1667, 0.3739], ["N", 0.8333, 0.5, 0.3739], ["N", 0.0, 0.8333, 0.3739], ["N", 1.0, 0.3333, 0.3739], ["H", 0.3333, 1.0, 0.3515], ["H", 0.1667, 0.1667, 0.3515], ["H", 0.3333, 0.5, 0.3515], ["H", 0.5, 0.8333, 0.3515], ["H", 0.6667, 0.6667, 0.3515], ["H", 0.6667, 0.1667, 0.3515], ["H", 0.8333, 0.5, 0.3515], ["H", 0.0, 0.8333, 0.3515], ["H", 1.0, 0.3333, 0.3515], ["Ga", 0.9933, 0.4945, 0.9975], ["Ga", 0.1663, 0.8315, 0.0021], ["Ga", 0.0073, 0.0063, 0.0009], ["Ga", 0.167, 0.3337, 0.9983], ["Ga", 0.3293, 0.6672, 0.9982], ["Ga", 0.339, 0.1723, 0.001], ["Ga", 0.5048, 0.5037, 0.9992], ["Ga", 0.6646, 0.8331, 0.0008], ["Ga", 0.5021, 1.0, 0.9998], ["Ga", 0.6642, 0.3329, 0.0017], ["Ga", 0.8326, 0.6695, 0.0006], ["Ga", 0.8311, 0.1661, 0.0012], ["N", 0.1608, 0.6615, 0.0136], ["N", 0.3348, 0.0012, 0.0135], ["N", 0.1712, 0.1701, 0.015], ["N", 0.336, 0.5033, 0.012], ["N", 0.4976, 0.831, 0.0143], ["N", 0.502, 0.3388, 0.0152], ["N", 0.6675, 0.6697, 0.0145], ["N", 0.8356, 0.0, 0.0133], ["N", 0.6641, 0.1661, 0.0155], ["N", 0.8315, 0.5029, 0.0139], ["N", 0.0011, 0.8353, 0.0144], ["N", 0.0002, 0.3322, 0.0137], ["Ga", 0.1655, 0.6647, 0.0566], ["Ga", 0.3342, 0.0007, 0.0568], ["Ga", 0.1675, 0.1678, 0.0572], ["Ga", 0.3338, 0.5005, 0.0558], ["Ga", 0.4991, 0.8325, 0.0568], ["Ga", 0.5005, 0.3345, 0.0574], ["Ga", 0.6666, 0.6667, 0.0571], ["Ga", 0.8338, 0.0001, 0.0568], ["Ga", 0.6659, 0.1663, 0.0575], ["Ga", 0.8338, 0.5006, 0.0567], ["Ga", 1.0, 0.8335, 0.0573], ["Ga", 0.0006, 0.3337, 0.0564], ["N", 0.0, 0.5, 0.0711], ["N", 0.1667, 0.8333, 0.0711], ["N", 0.0, 0.0, 0.0711], ["N", 0.1667, 0.3333, 0.0711], ["N", 0.3333, 0.6667, 0.0711], ["N", 0.3333, 0.1667, 0.0711], ["N", 0.5, 0.5, 0.0711], ["N", 0.6667, 0.8333, 0.0711], ["N", 0.5, 0.0, 0.0711], ["N", 0.6667, 0.3333, 0.0711], ["N", 0.8333, 0.6667, 0.0711], ["N", 0.8333, 0.1667, 0.0711], ["Ga", 0.0, 0.5, 0.114], ["Ga", 0.1667, 0.8333, 0.114], ["Ga", 0.0, 0.0, 0.114], ["Ga", 0.1667, 0.3333, 0.114], ["Ga", 0.3333, 0.6667, 0.114], ["Ga", 0.3333, 0.1667, 0.114], ["Ga", 0.5, 0.5, 0.114], ["Ga", 0.6667, 0.8333, 0.114], ["Ga", 0.5, 0.0, 0.114], ["Ga", 0.6667, 0.3333, 0.114], ["Ga", 0.8333, 0.6667, 0.114], ["Ga", 0.8333, 0.1667, 0.114], ["N", 0.1667, 0.6667, 0.1281], ["N", 0.3333, 1.0, 0.1281], ["N", 0.1667, 0.1667, 0.1281], ["N", 0.3333, 0.5, 0.1281], ["N", 0.5, 0.8333, 0.1281], ["N", 0.5, 0.3333, 0.1281], ["N", 0.6667, 0.6667, 0.1281], ["N", 0.8333, 1.0, 0.1281], ["N", 0.6667, 0.1667, 0.1281], ["N", 0.8333, 0.5, 0.1281], ["N", 0.0, 0.8333, 0.1281], ["N", 1.0, 0.3333, 0.1281], ["Ga", 0.1667, 0.6667, 0.1711], ["Ga", 0.3333, 1.0, 0.1711], ["Ga", 0.1667, 0.1667, 0.1711], ["Ga", 0.3333, 0.5, 0.1711], ["Ga", 0.5, 0.8333, 0.1711], ["Ga", 0.5, 0.3333, 0.1711], ["Ga", 0.6667, 0.6667, 0.1711], ["Ga", 0.8333, 1.0, 0.1711], ["Ga", 0.6667, 0.1667, 0.1711], ["Ga", 0.8333, 0.5, 0.1711], ["Ga", 0.0, 0.8333, 0.1711], ["Ga", 1.0, 0.3333, 0.1711], ["N", 0.0, 0.5, 0.1851], ["N", 0.1667, 0.8333, 0.1851], ["N", 0.0, 0.0, 0.1851], ["N", 0.1667, 0.3333, 0.1851], ["N", 0.3333, 0.6667, 0.1851], ["N", 0.3333, 0.1667, 0.1851], ["N", 0.5, 0.5, 0.1851], ["N", 0.6667, 0.8333, 0.1851], ["N", 0.5, 0.0, 0.1851], ["N", 0.6667, 0.3333, 0.1851], ["N", 0.8333, 0.6667, 0.1851], ["N", 0.8333, 0.1667, 0.1851], ["Ga", 0.0, 0.5, 0.2281], ["Ga", 0.1667, 0.8333, 0.2281], ["Ga", 0.0, 0.0, 0.2281], ["Ga", 0.1667, 0.3333, 0.2281], ["Ga", 0.3333, 0.6667, 0.2281], ["Ga", 0.3333, 0.1667, 0.2281], ["Ga", 0.5, 0.5, 0.2281], ["Ga", 0.6667, 0.8333, 0.2281], ["Ga", 0.5, 0.0, 0.2281], ["Ga", 0.6667, 0.3333, 0.2281], ["Ga", 0.8333, 0.6667, 0.2281], ["Ga", 0.8333, 0.1667, 0.2281], ["N", 0.1667, 0.6667, 0.2421], ["N", 0.3333, 1.0, 0.2421], ["N", 0.1667, 0.1667, 0.2421], ["N", 0.3333, 0.5, 0.2421], ["N", 0.5, 0.8333, 0.2421], ["N", 0.5, 0.3333, 0.2421], ["N", 0.6667, 0.6667, 0.2421], ["N", 0.8333, 1.0, 0.2421], ["N", 0.6667, 0.1667, 0.2421], ["N", 0.8333, 0.5, 0.2421], ["N", 0.0, 0.8333, 0.2421], ["N", 1.0, 0.3333, 0.2421], ["H", 0.3333, 1.0, 0.2645], ["H", 0.1667, 0.1667, 0.2645], ["H", 0.3333, 0.5, 0.2645], ["H", 0.5, 0.8333, 0.2645], ["H", 0.6667, 0.6667, 0.2645], ["H", 0.6667, 0.1667, 0.2645], ["H", 0.8333, 0.5, 0.2645], ["H", 0.0, 0.8333, 0.2645], ["H", 1.0, 0.3333, 0.2645], ["O", 0.9405, 0.448, 0.9598], ["Al", 0.4255, 0.1117, 0.8347], ["Al", 0.2901, 0.8003, 0.7906], ["Al", 0.9802, 0.1838, 0.6822], ["O", 0.9535, 0.4776, 0.8706], ["Al", 0.1713, 0.2571, 0.7358], ["Al", 0.0044, 0.0541, 0.7894], ["O", 0.1248, 0.7106, 0.8072], ["O", 0.3348, 0.2042, 0.8173], ["Al", 0.7931, 0.2578, 0.6762], ["Al", 0.4229, 0.1308, 0.6797], ["Al", 0.6493, 0.9992, 0.7139], ["O", 0.177, 0.9514, 0.862], ["Al", 0.109, 0.884, 0.6784], ["O", 0.7085, 0.7336, 0.9045], ["Al", 0.4834, 0.6921, 0.6738], ["Al", 0.3361, 0.6041, 0.8323], ["O", 0.5707, 0.6332, 0.7003], ["O", 0.7723, 0.1427, 0.9623], ["O", 0.9778, 0.7181, 0.8463], ["O", 0.3194, 0.7787, 0.9084], ["O", 0.4982, 0.2642, 0.7053], ["O", 0.3131, 0.959, 0.8099], ["O", 0.0147, 0.5383, 0.6539], ["O", 0.3915, 0.0835, 0.761], ["O", 0.8463, 0.7215, 0.9602], ["Al", 0.3342, 0.4327, 0.8936], ["Al", 0.1706, 0.6692, 0.671], ["O", 0.7019, 0.3022, 0.759], ["O", 0.1118, 0.3656, 0.7464], ["Al", 0.2027, 0.1882, 0.9454], ["Al", 0.2709, 0.0806, 0.8903], ["O", 0.9553, 0.3277, 0.6969], ["O", 0.461, 0.9826, 0.8556], ["O", 0.7965, 0.639, 0.6562], ["O", 0.6511, 0.79, 0.6564], ["O", 0.5018, 0.5022, 0.8692], ["Al", 0.6682, 0.9813, 0.9421], ["Al", 0.9129, 0.9669, 0.7224], ["O", 0.6604, 0.4205, 0.9106], ["O", 0.9919, 0.856, 0.9101], ["O", 0.7507, 0.3635, 0.6548], ["O", 0.2023, 0.6122, 0.7056], ["O", 0.5042, 0.0737, 0.6548], ["O", 0.1421, 0.2899, 0.6586], ["O", 0.1518, 0.1243, 0.9086], ["Al", 0.3197, 0.8626, 0.943], ["O", 0.1805, 0.461, 0.9049], ["O", 0.8738, 0.4534, 0.8086], ["O", 0.8582, 0.7938, 0.71], ["O", 0.0207, 0.7028, 0.6925], ["O", 0.849, 0.1625, 0.6545], ["Al", 0.9657, 0.0104, 0.9042], ["O", 0.163, 0.5448, 0.8434], ["O", 0.6592, 0.8278, 0.9593], ["O", 0.3431, 0.008, 0.9148], ["O", 0.3992, 0.3333, 0.9127], ["Al", 0.6928, 0.3849, 0.8206], ["Al", 0.1277, 0.8597, 0.8245], ["O", 0.5646, 0.523, 0.9591], ["O", 0.7882, 0.2698, 0.9088], ["O", 0.4365, 0.4977, 0.6558], ["O", 0.4183, 0.1935, 0.869], ["O", 0.3168, 0.3661, 0.7109], ["O", 0.4934, 0.8314, 0.7026], ["O", 0.0629, 0.1281, 0.7095], ["Al", 0.4434, 0.6051, 0.7805], ["O", 0.6029, 0.9973, 0.9074], ["O", 0.5786, 0.2044, 0.8112], ["O", 0.3723, 0.7069, 0.7998], ["O", 0.9943, 0.5463, 0.7451], ["Al", 0.7838, 0.1194, 0.8911], ["Al", 0.2663, 0.0917, 0.7867], ["Al", 0.7117, 0.9337, 0.7809], ["Al", 0.68, 0.6075, 0.779], ["O", 0.2757, 0.987, 0.6986], ["O", 0.6641, 0.5141, 0.8096], ["Al", 0.3509, 0.7278, 0.7268], ["Al", 0.0819, 0.4051, 0.8715], ["Al", 0.3135, 0.3356, 0.6724], ["O", 0.4353, 0.6078, 0.9107], ["O", 0.2979, 0.6827, 0.9588], ["O", 0.6412, 0.0138, 0.7523], ["O", 0.6703, 0.1655, 0.7038], ["Al", 0.9131, 0.0867, 0.8428], ["O", 0.3882, 0.6128, 0.7442], ["O", 0.3379, 0.2004, 0.657], ["O", 0.5897, 0.9751, 0.8024], ["O", 0.6773, 0.3743, 0.8586], ["O", 0.0573, 0.0156, 0.9607], ["O", 0.8387, 0.0383, 0.9186], ["O", 0.33, 0.6748, 0.6555], ["Al", 0.6837, 0.6923, 0.9417], ["O", 0.1919, 0.8246, 0.6528], ["O", 0.8794, 0.983, 0.7589], ["Al", 0.5637, 0.6732, 0.8821], ["Al", 0.573, 0.9265, 0.8395], ["O", 0.0865, 0.8669, 0.7404], ["Al", 0.5363, 0.3706, 0.8804], ["O", 0.089, 0.9591, 0.8005], ["Al", 0.4371, 0.9461, 0.8931], ["O", 0.8244, 0.6188, 0.7604], ["O", 0.0228, 0.9567, 0.6586], ["Al", 0.0601, 0.4564, 0.7245], ["O", 0.1756, 0.1602, 0.7657], ["Al", 0.7903, 0.4049, 0.8879], ["Al", 0.995, 0.8417, 0.8716], ["O", 0.0713, 0.1899, 0.8186], ["Al", 0.6556, 0.309, 0.7211], ["O", 0.7879, 0.4708, 0.707], ["Al", 0.736, 0.7238, 0.6812], ["O", 0.4902, 0.9602, 0.96], ["Al", 0.0157, 0.8461, 0.9474], ["O", 0.9408, 0.9667, 0.8663], ["O", 0.1599, 0.8326, 0.9601], ["O", 0.3078, 0.822, 0.7514], ["Al", 0.4604, 0.5153, 0.7268], ["O", 0.1713, 0.314, 0.9593], ["O", 0.495, 0.7403, 0.853], ["Al", 0.9513, 0.6953, 0.7305], ["O", 0.234, 0.3641, 0.861], ["Al", 0.2911, 0.6182, 0.923], ["Al", 0.5821, 0.1153, 0.7772], ["Al", 0.2524, 0.3055, 0.8255], ["Al", 0.5282, 0.3576, 0.9415], ["Al", 0.8671, 0.5396, 0.673], ["O", 0.953, 0.2232, 0.8709], ["O", 0.3624, 0.2137, 0.9612], ["O", 0.6302, 0.7416, 0.7823], ["Al", 0.793, 0.3018, 0.947], ["O", 0.8063, 0.0133, 0.7013], ["O", 0.6445, 0.3103, 0.9612], ["O", 0.519, 0.4987, 0.7606], ["O", 0.8399, 0.9906, 0.8098], ["Al", 0.2657, 0.9506, 0.7367], ["Al", 0.0138, 0.575, 0.8347], ["O", 0.3512, 0.4789, 0.8098], ["O", 0.732, 0.0276, 0.857], ["Al", 0.8536, 0.4747, 0.7699]]}, "definitions": "The barrier for holes is the channel's valence edge less the insulator's, and that for electrons is the insulator's conduction edge less the channel's. By our own rule, the glass's valence edge passes over one filled level for every 20 anions, which in oxides usually puts it 0.2 to 0.7 eV under the highest, and with nitrogen can put it further. Its conduction edge passes over up to as many empty levels that are spread over fewer than ten atoms.", "notes_on_the_results": {"known_limit": "Against 12 measured cases on GaN and SiC, ten of this method's conduction edges were within about 0.8 eV, as often high as low. MgO's was about 3 eV too low, and that of an oxide of Al and Ti 1.5 eV too high. So a change in the barrier for electrons between insulators was no better than predicting none. "}, "run_times": ["r²SCAN and HSE06 on the channel's crystal (4 atoms): 11 s on 16 vCPUs (Intel Xeon).", "melt, quench and vibrations of the glass with PET-MAD, 6 runs (125 atoms): 1,840 to 2,189 s each on 4 vCPUs (Intel Xeon).", "r²SCAN relaxation of the glass in the DFT code, 6 runs (125 atoms): 111 to 282 s each on 16 vCPUs (AMD EPYC, Intel Xeon).", "levels of the glass in the DFT code, once with HSE06 and twice with dielectric-dependent PBE0, 6 runs (125 atoms): 141 to 354 s each on 16 vCPUs (AMD EPYC, Intel Xeon).", "melt and quench of the insulator on the channel with PET-MAD, 10 runs (307 atoms): 891 to 2,521 s each on 16 vCPUs (AMD EPYC, Intel Xeon).", "r²SCAN relaxation of the stack in the DFT code, 10 runs (397 atoms): 236 to 641 s each on 16 vCPUs (AMD EPYC, Intel Xeon)."]}